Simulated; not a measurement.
{"formula": "Pd6AgAs", "space_group": "C2/m", "property": "Bader charges", "method": {"name": "r²SCAN, with Bader's analysis of the density", "program": "our DFT code", "known_error": "In our tests on over 100 crystals, our DFT code's and VASP's mean charges of an element differed by 0.01 e in the median, and by about 0.3 e at most, in perchlorates, where our DFT code's match a calculation with all the electrons."}, "notes": ["A Bader charge is not an oxidation state: in a salt it's usually smaller, and in an alloy it also counts how the atoms share the space.", "Our own script averages the atoms' charges, and gives any maximum of the density on a bond between two like atoms of a non-metal or metalloid to those atoms.", "Electrons between the atoms, as in an electride, count as an atom's unless the density has a maximum there."], "structure": {"cell": {"a": 9.079, "b": 4.318, "c": 6.769, "beta": 111.96}, "sites": [["Pd", "4i", 0.22, 0, 0.3817], ["Pd", "4i", 0.2468, 0, 0.8562], ["Pd", "4i", 0.4812, 0, 0.2733], ["Ag", "2a", 0, 0, 0], ["As", "2c", 0, 0, 0.5]], "relaxed_in": "r²SCAN", "starting_structure": "a calculated one from the Alexandria database"}, "values": {"mean_charges_e": {"Pd": -0.07, "Ag": 0.14, "As": 0.28}, "mean_basin_volumes_Å3": {"Pd": 15.6, "Ag": 15.6, "As": 13.7}}, "ground_state": {"method": "r²SCAN", "program": "our DFT code", "energy_above_hull_meV_per_atom": 57, "magnetic_order": "none"}, "run_times": {"this_property": ["Our DFT code, r²SCAN single point with Bader charges (8 atoms, 720 k-points): 23 s on 16 vCPUs (Intel Xeon)."]}}